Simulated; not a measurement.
{"formula": "Sc5TiZn6", "space_group": "Cmmm", "property": "magnetic ground state among collinear orders", "method": {"name": "r²SCAN", "program": "dft", "known_error": "On metals with no moment on V to Ni or in an f shell in our tests, it told rightly whether a magnet has a net moment or is an antiferromagnet in 4 of 7, gave moments to 7 of 18 that have no magnetic order, and made weak magnets' moments several times too large. Its competing phases and elements may have used any of our builds. Put on one zero, their energies agreed within 0.13 meV per atom in nine of ten, but about one magnetic run in fifty ended in another state."}, "notes": ["The moments are spins alone, and a site's is that within a sphere whose radius is about 0.4 of its atom's shortest bond.", "A label such as Sc1 counts that element's sites, in the structure's order.", "r²SCAN can give a metal moments that are too large, or that the real one lacks, and can choose the wrong order."], "caution": "Some of these results are doubtful; see the notes after them.", "structure": {"cell": {"a": 4.667, "b": 13.994, "c": 6.603}, "sites": [["Sc", "2a", 0, 0, 0], ["Sc", "4i", 0, 0.3307, 0], ["Sc", "4j", 0, 0.3376, 0.5], ["Ti", "2d", 0, 0, 0.5], ["Zn", "4l", 0, 0.5, 0.2478], ["Zn", "8n", 0, 0.1645, 0.2567]], "relaxed_in": "r²SCAN", "starting_structure": "a calculated one from the Alexandria database"}, "values": {"magnetic_order": "antiferromagnetic", "kind_of_order_is_decided_in_this_method": true, "net_moment_μB_per_formula_unit": 0.0, "site_moments_μB": {"Sc1": [0.12, -0.12], "Sc2": [0.04, -0.04], "Ti": [1.13, -1.13]}, "list_of_orders": [{"order": "the ground state's order (spins opposed in all of the Ti–Ti pairs at 4.67 Å, none at 6.61 Å and half at 7.37 Å)", "energy_meV_per_magnetic_atom": -7.5}, {"order": "spins opposed in all of the Ti–Ti pairs at 4.67 Å, all at 6.61 Å and half at 7.37 Å", "energy_meV_per_magnetic_atom": -1.3}, {"order": "parallel spins", "energy_meV_per_magnetic_atom": 0}, {"order": "spins opposed in none of the Ti–Ti pairs at 4.67 Å, none at 6.61 Å and all at 7.37 Å", "energy_meV_per_magnetic_atom": 4.7}]}, "ground_state": {"method": "r²SCAN", "program": "dft", "energy_above_hull_meV_per_atom": 15}, "notes_on_the_results": {"notes": ["By their coarse meshes of k-points, the list's energies can be several meV off.", "Spins are opposed in all of the Ti–Ti pairs at 4.67 Å and in none at 6.60 Å. The spins form alternating (110) layers, 4.4 Å apart.", "This is the lowest state found from eight collinear starts. The list's distances and energies, per Ti, are from rougher runs with fewer k-points, on the structure relaxed from parallel spins. With the two compared states relaxed and with the full k-points, this state lies 10.3 meV per Ti below parallel spins. The list leaves out further states, from +19.6 up."]}}